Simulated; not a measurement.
{"formula": "Li3NbO4", "space_group": "I-43m", "property": "point defect", "of": {"defect": "F on O's site", "site": ["O", "24g", 0.123, 0.123, 0.6372]}, "method": {"name": "r²SCAN supercell at one k-point, searched from several starting structures in PBEsol, relaxed in VASP, given its energies by single points in our DFT code, corrected for its size, and set against HSE06's band edges, with VASP's changes of energy in a larger supercell of 256 atoms", "program": "VASP 6.6.1 for the supercells' structures, with our DFT code for their energies, our DFT code for the band edges and the permittivity, and pydefect 0.10.1 for the correction", "known_error": "Twenty donors' levels were 0.15 eV from measured ones on average, but the seven deeper than 0.1 eV were 0.4 off and the worst 1.4; formation energies were 0.5 eV off for Schottky and Frenkel pairs, nearly all in halides, and a like calculation of neutral oxygen vacancies was 0.8 eV off; those tests had no larger supercell. All those tests but the oxygen vacancies' had VASP's energies for the supercells, and not our DFT code's. The cells weren't relaxed again in our DFT code, which would usually change the energies only slightly. A capture's relaxation and emission peak are more sensitive to that."}, "notes": ["The remaining notes are on the crystal's structure and ground state.", "In a wide-gap oxide of Ti, V, Nb, Ta, Mo or W, the gap in r²SCAN is typically 0 to 15% below the measured edge of absorption, by our tests."], "values": {"host_band_gap_eV": 5.51, "stable_charges": [1, 0, -1], "transition_levels": [{"charges": "+1/0", "above_valence_band_eV": 4.63, "below_conduction_band_eV": 0.88}, {"charges": "0/-1", "above_valence_band_eV": 4.93, "below_conduction_band_eV": 0.58}], "formation_energy_with_fermi_level_at_valence_band_top_eV": {"+1": -3.13, "0": 1.5, "-1": 6.43}, "formation_energy_with_fermi_level_in_mid_gap_eV": -0.38, "growth_for_these_energies": {"favours_the_defect": "most", "chemical_potentials_from_elements_at_0_K_eV": {"F": -4.6, "O": -3.55}, "in_equilibrium_with": ["solid LiF from the Materials Project", "solid LiNbO₂ from the Materials Project"]}, "unpaired_electrons": {"+1": 0, "0": 1, "-1": 0}, "capture_of_a_carrier": {"charge_before": 0, "captures": "hole", "zero_phonon_line_eV": 4.63, "relaxation_energy_eV": 1.14, "mean_phonon_energy_meV": 73, "huang_rhys_factor": 15.7, "classical_barrier_to_nonradiative_capture_eV": 2.66, "emission_peak_if_radiative_eV": 3.49, "emission_width_at_300_K_eV": 0.72}}, "structure": {"cell": {"a": 8.397}, "sites": [["Li", "24g", 0.1211, 0.1211, 0.3937], ["Nb", "8c", 0.3594, 0.3594, 0.3594], ["O", "8c", 0.1134, 0.1134, 0.1134], ["O", "24g", 0.123, 0.123, 0.6372]], "relaxed_in": "r²SCAN", "starting_structure": "a measured one from the Crystallography Open Database"}, "ground_state": {"method": "r²SCAN", "program": "our DFT code", "energy_above_hull_meV_per_atom": 0, "magnetic_order": "none"}, "notes_on_the_results": {"notes": ["Charges from +1 to −1 were calculated, in a supercell of 128 atoms whose images lie 11.9 Å apart. There, at one mean-value k-point, away from Γ, VASP relaxed 31 defect structures with PBEsol, and then, with r²SCAN, the best at each charge that the defect held. A relaxation stops, often at its first step in the second functional, once it is predicted to gain under 4 meV more in the first or 8 meV in the second, and that gain is counted. One that runs out of steps may have up to 50 meV left. The size correction (after Kumagai and Oba) uses a static permittivity of 17.3. Each of two sites of O had its own search through the charges. The numbers here are for the site O2, on which the defect costs least in r²SCAN, to within 0.05 eV, at a charge of 0.", "Aligned by the mean electrostatic potential, HSE06's valence-band top lies 0.73 eV below r²SCAN's, and its conduction-band bottom 0.32 eV above r²SCAN's, whose gap is 4.47 eV with the supercell's settings. Unless it is said below, a deep level stays put while those edges move, so its depth changes by that edge's shift.", "The formation energies and levels are from single points in our DFT code with r²SCAN, at the same k-point, on the structures that VASP relaxed: the perfect cell's and the defect's at charges of +1, 0 and −1. The elements' energies are our DFT code's too, as the chemical potentials are. The structures, the spins, the orbitals that decide which states count, the changes in the larger supercell and the relaxation that follows a capture are VASP's. So are r²SCAN's own gap and band edges above, and the energy by which the perfect crystal traps a carrier, which therefore compares only roughly with the energies here. Any other structure's energy is VASP's, plus the two codes' difference at the nearest of those charges.", "With r²SCAN, VASP also relaxed the states that are stable or nearly so in a larger supercell, of 256 atoms whose images lie 14.5 Å apart, and corrected them likewise. That changed their energies by 0.00 eV at +1, 0.00 eV at 0 and +0.05 eV at −1. The results include those changes, while the structures, the relaxation that follows a capture and any other state's energy are the first cell's. Counting from the valence-band top, the first cell alone gave (+1/0) at 4.63 eV; (0/−1) at 4.88 eV.", "At a charge of +1, it has 5 Li at 2.11 to 2.23 Å and 1 Nb at 2.15 Å, where O had 1 Nb at 1.88 Å and 5 Li at 2.05 to 2.16 Å. At a charge of 0, with one unpaired electron and 60% of the atoms' spin on one Nb, it has 5 Li at 2.08 to 2.22 Å and 1 Nb at 2.18 Å, where O had 1 Nb at 1.88 Å and 5 Li at 2.05 to 2.16 Å. At a charge of −1, it has 5 Li at 2.05 to 2.20 Å and 1 Nb at 2.23 Å, where O had 1 Nb at 1.88 Å and 5 Li at 2.05 to 2.16 Å.", "At a charge of 0 the defect can capture a hole from the valence-band top, which frees 4.63 eV. The atoms then move, by 1.9 amu^½ Å in mass-weighted distance, and give 1.14 eV to phonons, so the emission peaks at 3.49 eV. Of that relaxation, 0.34 eV is the correction for the cell's size, mostly for the ions' polarisation beyond it. The motion and its forces are only those within the cell. By the forces that set off that motion, the phonons' mean energy is 73 meV, and so the Huang–Rhys factor is 16. That makes the band 0.68 eV wide at half its height in the cold, and 0.72 eV at 300 K. The two states' parabolas cross 2.7 eV up, which is the classical barrier to capture without light. Any error in HSE06's gap passes into these energies. Stiff modes rule the phonons' mean energy, so the Huang–Rhys factor is a lower bound. The hole is taken from its band's edge, though by this method it first traps itself in this crystal, by 0.74 eV, which would lower the zero-phonon line by as much. In our tests in GaN, this method's emission peaks were 0.15 to 0.9 eV too low.", "The levels on the other site are only for information, and are from r²SCAN's energies in the first supercell, counted from HSE06's valence-band top. On O1 it costs 0.12 eV more in mid-gap, and has (+1/0) at 4.55 eV.", "F₂ and O₂ are taken as no richer than at 1000 K and 1 bar, and all else is at 0 K. With the Fermi level less than 3.13 eV above the valence-band top its energy is below zero, so it would form until it had pushed the Fermi level back.", "By this method, the last electron at a charge of −1 is bound hardly more deeply, if at all, than one that traps itself in the perfect crystal, which gains 0.64 eV with its self-interaction avoided. So it may belong or pass to the host, and that charge may not be stable. Only the nearest neighbours are listed, so longer bonds may be left out. An element's sites are numbered in the order in which the structure lists them. In such a compound of Nb, HSE06's gap may be too wide as well as too narrow, and the levels' depths err with it. The edges' error also passes into the formation energies of charged states, and of those with a shallow or localised carrier."]}, "run_times": {"this_property": ["Our DFT code, r²SCAN single point, 5 runs: from 11 s (32 atoms, 32 k-points) to 87 s (128 atoms, 1 k-point, spin-polarised) on 4 vCPUs, summing to 3.7 min.", "Our DFT code, HSE06 single point with band energies (32 atoms, 3×3×3 k-mesh, bands at 3 k-points): 59 s on 16 vCPUs (AMD EPYC).", "Our DFT code, r²SCAN single point with band energies (32 atoms, 4×4×4 k-mesh, bands at 4 k-points): 7 s on 4 vCPUs (AMD EPYC).", "Our DFT code, r²SCAN DFPT Γ-point phonons, permittivity and Born charges with their ground state (32 atoms, 32 k-points, further k-points of its own for the field's response): 29 s on 16 vCPUs (AMD EPYC).", "pydefect, finite-size charge corrections, 38 runs: 2 to 4 s each on 4 vCPUs (AMD EPYC), summing to 90 s.", "Its runs, timed or not, include those on the perfect crystal, and any on an element, but not those behind its hull of competing phases."]}}